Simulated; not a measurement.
{"material": "amorphous Si₀.₆Mg₀.₄O₁.₆ on GaN", "family": "amorphous insulators on GaN and silicon carbide", "design": {"channel": "GaN", "host": "Si", "guest": "Mg", "share": 0.4, "nitrogen": 0}, "what": "one periodic stack of amorphous Si₀.₆Mg₀.₄O₁.₆ and GaN(0001), with two interfaces", "formula": "Ga120Mg20H18N120O89Si30", "method": "Quenched from the melt with the learned potential PET-MAD, and partly relaxed in r²SCAN with the channel's inner planes held. The barriers use this stack's line-up, HSE06 edges for the channel, and dielectric-dependent PBE0 edges for the vibrating glass. The channel is two mirrored halves, whose backs are capped with hydrogen and face each other across a gap.", "check_against_measurements": {"summary": "Barriers for holes were compared with 18 photoemission values from three groups, mostly of simple oxides on GaN. A change of insulator within one group's values was 0.63 eV off, against 1.03 eV for predicting no change, but among the metal oxides alone it was hardly better than predicting no change. Barriers for electrons failed the same check (1.6 eV off, no better than no change), and oxynitrides, the interface's own dipole and the other properties are unchecked.", "properties": {"barrier for holes": {"bar": "missed, with an error in a change of 0.63 eV, where 0.5 was allowed and predicting no change gives 1.03", "least_change_taken_as_resolved": "0.65 eV"}}, "failed": {"barrier for electrons": "an error in a change of 1.63 eV, against a bar of 0.50 and 1.60 for predicting no change"}}, "known_limit": "Against 12 measured cases on GaN and SiC, ten of this method's conduction edges were within about 0.8 eV, as often high as low. MgO's was about 3 eV too low, and that of an oxide of Al and Ti 1.5 eV too high. So a change in the barrier for electrons between insulators was no better than predicting none.", "caveats": ["By our own rule, a cell is partly crystallised if its cations' strongest Bragg peak is over half a perfect crystal's. Glassy ones have 0.15 to 0.4 of it, and some lie between.", "The hybrid's gaps of these glasses can miss those of real films by about 2 eV either way. Silica's is 9.9 eV against a measured 8.9 (Afanas'ev and Stesmans, 2000), and MgO's barriers on GaN are 2.3 eV for holes and 0.1 for electrons, against a measured 1.2 and 2.8 (Supardan and colleagues, 2019)."], "against_photoemission": "This very pair wasn't compared. In the check's SiO₂ on GaN, the barrier for holes is within 0.1 eV of the median of 2 series of measurements (whose values span 1.2 eV). This design may miss by another amount.", "quench_ps": 13.8, "partly_crystallised": false, "strongest_bragg_peak_of_the_cations": 0.227, "barriers_ev": {"electrons": 4.095, "holes": 0.755}, "r2scan_gap_at_one_k_point_ev": 0.849, "largest_force_left_ev_angstrom": 0.068, "structure_from_learned_potential": {"lattice_angstrom": [[9.567, 5.524, 0.0], [-9.567, 5.524, 0.0], [0.0, 0.0, 46.891]], "sites_fractional": [["Ga", 0.0017, 0.4941, 0.5986], ["Ga", 0.1733, 0.8313, 0.5947], ["Ga", 0.0075, 0.9935, 0.5993], ["Ga", 0.1703, 0.3341, 0.5988], ["Ga", 0.337, 0.6636, 0.5954], ["Ga", 0.3366, 0.1672, 0.5971], ["Ga", 0.504, 0.497, 0.5968], ["Ga", 0.6719, 0.8229, 0.5987], ["Ga", 0.5072, 0.9973, 0.5961], ["Ga", 0.6697, 0.3305, 0.5996], ["Ga", 0.8364, 0.6608, 0.5973], ["Ga", 0.8317, 0.1565, 0.5991], ["N", 0.1688, 0.6623, 0.5837], ["N", 0.3412, 0.0013, 0.5838], ["N", 0.1682, 0.1668, 0.5851], ["N", 0.3372, 0.4982, 0.584], ["N", 0.5058, 0.8299, 0.5846], ["N", 0.5036, 0.3297, 0.5846], ["N", 0.6704, 0.66, 0.5827], ["N", 0.8389, 0.9923, 0.5858], ["N", 0.6696, 0.164, 0.5846], ["N", 0.837, 0.4938, 0.585], ["N", 0.004, 0.827, 0.5839], ["N", 0.9988, 0.325, 0.5856], ["Ga", 0.1661, 0.6654, 0.5421], ["Ga", 0.3348, 0.001, 0.5421], ["Ga", 0.1662, 0.1668, 0.5432], ["Ga", 0.3338, 0.4991, 0.5424], ["Ga", 0.5014, 0.8329, 0.5425], ["Ga", 0.501, 0.333, 0.5429], ["Ga", 0.6671, 0.6661, 0.5422], ["Ga", 0.8343, 0.9988, 0.5436], ["Ga", 0.6676, 0.1672, 0.5429], ["Ga", 0.8337, 0.4991, 0.5432], ["Ga", 0.9995, 0.8325, 0.5424], ["Ga", 0.9996, 0.3318, 0.5435], ["N", 0.0, 0.5, 0.5293], ["N", 0.1667, 0.8333, 0.5293], ["N", 0.0, 0.0, 0.5293], ["N", 0.1667, 0.3333, 0.5293], ["N", 0.3333, 0.6667, 0.5293], ["N", 0.3333, 0.1667, 0.5293], ["N", 0.5, 0.5, 0.5293], ["N", 0.6667, 0.8333, 0.5293], ["N", 0.5, 0.0, 0.5293], ["N", 0.6667, 0.3333, 0.5293], ["N", 0.8333, 0.6667, 0.5293], ["N", 0.8333, 0.1667, 0.5293], ["Ga", 0.0, 0.5, 0.4876], ["Ga", 0.1667, 0.8333, 0.4876], ["Ga", 0.0, 0.0, 0.4876], ["Ga", 0.1667, 0.3333, 0.4876], ["Ga", 0.3333, 0.6667, 0.4876], ["Ga", 0.3333, 0.1667, 0.4876], ["Ga", 0.5, 0.5, 0.4876], ["Ga", 0.6667, 0.8333, 0.4876], ["Ga", 0.5, 0.0, 0.4876], ["Ga", 0.6667, 0.3333, 0.4876], ["Ga", 0.8333, 0.6667, 0.4876], ["Ga", 0.8333, 0.1667, 0.4876], ["N", 0.1667, 0.6667, 0.4739], ["N", 0.3333, 1.0, 0.4739], ["N", 0.1667, 0.1667, 0.4739], ["N", 0.3333, 0.5, 0.4739], ["N", 0.5, 0.8333, 0.4739], ["N", 0.5, 0.3333, 0.4739], ["N", 0.6667, 0.6667, 0.4739], ["N", 0.8333, 1.0, 0.4739], ["N", 0.6667, 0.1667, 0.4739], ["N", 0.8333, 0.5, 0.4739], ["N", 0.0, 0.8333, 0.4739], ["N", 1.0, 0.3333, 0.4739], ["Ga", 0.1667, 0.6667, 0.4322], ["Ga", 0.3333, 1.0, 0.4322], ["Ga", 0.1667, 0.1667, 0.4322], ["Ga", 0.3333, 0.5, 0.4322], ["Ga", 0.5, 0.8333, 0.4322], ["Ga", 0.5, 0.3333, 0.4322], ["Ga", 0.6667, 0.6667, 0.4322], ["Ga", 0.8333, 1.0, 0.4322], ["Ga", 0.6667, 0.1667, 0.4322], ["Ga", 0.8333, 0.5, 0.4322], ["Ga", 0.0, 0.8333, 0.4322], ["Ga", 1.0, 0.3333, 0.4322], ["N", 0.0, 0.5, 0.4185], ["N", 0.1667, 0.8333, 0.4185], ["N", 0.0, 0.0, 0.4185], ["N", 0.1667, 0.3333, 0.4185], ["N", 0.3333, 0.6667, 0.4185], ["N", 0.3333, 0.1667, 0.4185], ["N", 0.5, 0.5, 0.4185], ["N", 0.6667, 0.8333, 0.4185], ["N", 0.5, 0.0, 0.4185], ["N", 0.6667, 0.3333, 0.4185], ["N", 0.8333, 0.6667, 0.4185], ["N", 0.8333, 0.1667, 0.4185], ["Ga", 0.0, 0.5, 0.3768], ["Ga", 0.1667, 0.8333, 0.3768], ["Ga", 0.0, 0.0, 0.3768], ["Ga", 0.1667, 0.3333, 0.3768], ["Ga", 0.3333, 0.6667, 0.3768], ["Ga", 0.3333, 0.1667, 0.3768], ["Ga", 0.5, 0.5, 0.3768], ["Ga", 0.6667, 0.8333, 0.3768], ["Ga", 0.5, 0.0, 0.3768], ["Ga", 0.6667, 0.3333, 0.3768], ["Ga", 0.8333, 0.6667, 0.3768], ["Ga", 0.8333, 0.1667, 0.3768], ["N", 0.1667, 0.6667, 0.3632], ["N", 0.3333, 1.0, 0.3632], ["N", 0.1667, 0.1667, 0.3632], ["N", 0.3333, 0.5, 0.3632], ["N", 0.5, 0.8333, 0.3632], ["N", 0.5, 0.3333, 0.3632], ["N", 0.6667, 0.6667, 0.3632], ["N", 0.8333, 1.0, 0.3632], ["N", 0.6667, 0.1667, 0.3632], ["N", 0.8333, 0.5, 0.3632], ["N", 0.0, 0.8333, 0.3632], ["N", 1.0, 0.3333, 0.3632], ["H", 0.3333, 1.0, 0.3414], ["H", 0.1667, 0.1667, 0.3414], ["H", 0.3333, 0.5, 0.3414], ["H", 0.5, 0.8333, 0.3414], ["H", 0.6667, 0.6667, 0.3414], ["H", 0.6667, 0.1667, 0.3414], ["H", 0.8333, 0.5, 0.3414], ["H", 0.0, 0.8333, 0.3414], ["H", 1.0, 0.3333, 0.3414], ["Ga", 0.0024, 0.5031, 0.0032], ["Ga", 0.1639, 0.8336, 0.9994], ["Ga", 0.9971, 0.0049, 0.9997], ["Ga", 0.164, 0.3355, 0.0055], ["Ga", 0.3288, 0.6674, 0.9956], ["Ga", 0.329, 0.1666, 0.9989], ["Ga", 0.4949, 0.4981, 0.9998], ["Ga", 0.6651, 0.8327, 0.9964], ["Ga", 0.4969, 0.0024, 0.0007], ["Ga", 0.6657, 0.3373, 0.9999], ["Ga", 0.8315, 0.6675, 0.0046], ["Ga", 0.8309, 0.1688, 0.0008], ["N", 0.1676, 0.6718, 0.014], ["N", 0.3276, 0.0011, 0.0134], ["N", 0.1652, 0.166, 0.0148], ["N", 0.3329, 0.5045, 0.014], ["N", 0.4999, 0.8341, 0.0115], ["N", 0.4964, 0.3316, 0.013], ["N", 0.6626, 0.6652, 0.0124], ["N", 0.8272, 0.9984, 0.0131], ["N", 0.6666, 0.1714, 0.0134], ["N", 0.8321, 0.5028, 0.0154], ["N", 0.9965, 0.8368, 0.0129], ["N", 0.9963, 0.3333, 0.0156], ["Ga", 0.1685, 0.6682, 0.0552], ["Ga", 0.3325, 0.0004, 0.0551], ["Ga", 0.167, 0.1656, 0.056], ["Ga", 0.3342, 0.5023, 0.0555], ["Ga", 0.4999, 0.8328, 0.0539], ["Ga", 0.4992, 0.3327, 0.055], ["Ga", 0.665, 0.6669, 0.0553], ["Ga", 0.832, 0.9991, 0.0549], ["Ga", 0.6669, 0.1674, 0.0553], ["Ga", 0.8329, 0.4996, 0.0566], ["Ga", 0.001, 0.8348, 0.0555], ["Ga", 0.9988, 0.3328, 0.0567], ["N", 0.0, 0.5, 0.069], ["N", 0.1667, 0.8333, 0.069], ["N", 0.0, 0.0, 0.069], ["N", 0.1667, 0.3333, 0.069], ["N", 0.3333, 0.6667, 0.069], ["N", 0.3333, 0.1667, 0.069], ["N", 0.5, 0.5, 0.069], ["N", 0.6667, 0.8333, 0.069], ["N", 0.5, 0.0, 0.069], ["N", 0.6667, 0.3333, 0.069], ["N", 0.8333, 0.6667, 0.069], ["N", 0.8333, 0.1667, 0.069], ["Ga", 0.0, 0.5, 0.1108], ["Ga", 0.1667, 0.8333, 0.1108], ["Ga", 0.0, 0.0, 0.1108], ["Ga", 0.1667, 0.3333, 0.1108], ["Ga", 0.3333, 0.6667, 0.1108], ["Ga", 0.3333, 0.1667, 0.1108], ["Ga", 0.5, 0.5, 0.1108], ["Ga", 0.6667, 0.8333, 0.1108], ["Ga", 0.5, 0.0, 0.1108], ["Ga", 0.6667, 0.3333, 0.1108], ["Ga", 0.8333, 0.6667, 0.1108], ["Ga", 0.8333, 0.1667, 0.1108], ["N", 0.1667, 0.6667, 0.1244], ["N", 0.3333, 1.0, 0.1244], ["N", 0.1667, 0.1667, 0.1244], ["N", 0.3333, 0.5, 0.1244], ["N", 0.5, 0.8333, 0.1244], ["N", 0.5, 0.3333, 0.1244], ["N", 0.6667, 0.6667, 0.1244], ["N", 0.8333, 1.0, 0.1244], ["N", 0.6667, 0.1667, 0.1244], ["N", 0.8333, 0.5, 0.1244], ["N", 0.0, 0.8333, 0.1244], ["N", 1.0, 0.3333, 0.1244], ["Ga", 0.1667, 0.6667, 0.1662], ["Ga", 0.3333, 1.0, 0.1662], ["Ga", 0.1667, 0.1667, 0.1662], ["Ga", 0.3333, 0.5, 0.1662], ["Ga", 0.5, 0.8333, 0.1662], ["Ga", 0.5, 0.3333, 0.1662], ["Ga", 0.6667, 0.6667, 0.1662], ["Ga", 0.8333, 1.0, 0.1662], ["Ga", 0.6667, 0.1667, 0.1662], ["Ga", 0.8333, 0.5, 0.1662], ["Ga", 0.0, 0.8333, 0.1662], ["Ga", 1.0, 0.3333, 0.1662], ["N", 0.0, 0.5, 0.1798], ["N", 0.1667, 0.8333, 0.1798], ["N", 0.0, 0.0, 0.1798], ["N", 0.1667, 0.3333, 0.1798], ["N", 0.3333, 0.6667, 0.1798], ["N", 0.3333, 0.1667, 0.1798], ["N", 0.5, 0.5, 0.1798], ["N", 0.6667, 0.8333, 0.1798], ["N", 0.5, 0.0, 0.1798], ["N", 0.6667, 0.3333, 0.1798], ["N", 0.8333, 0.6667, 0.1798], ["N", 0.8333, 0.1667, 0.1798], ["Ga", 0.0, 0.5, 0.2215], ["Ga", 0.1667, 0.8333, 0.2215], ["Ga", 0.0, 0.0, 0.2215], ["Ga", 0.1667, 0.3333, 0.2215], ["Ga", 0.3333, 0.6667, 0.2215], ["Ga", 0.3333, 0.1667, 0.2215], ["Ga", 0.5, 0.5, 0.2215], ["Ga", 0.6667, 0.8333, 0.2215], ["Ga", 0.5, 0.0, 0.2215], ["Ga", 0.6667, 0.3333, 0.2215], ["Ga", 0.8333, 0.6667, 0.2215], ["Ga", 0.8333, 0.1667, 0.2215], ["N", 0.1667, 0.6667, 0.2352], ["N", 0.3333, 1.0, 0.2352], ["N", 0.1667, 0.1667, 0.2352], ["N", 0.3333, 0.5, 0.2352], ["N", 0.5, 0.8333, 0.2352], ["N", 0.5, 0.3333, 0.2352], ["N", 0.6667, 0.6667, 0.2352], ["N", 0.8333, 1.0, 0.2352], ["N", 0.6667, 0.1667, 0.2352], ["N", 0.8333, 0.5, 0.2352], ["N", 0.0, 0.8333, 0.2352], ["N", 1.0, 0.3333, 0.2352], ["H", 0.3333, 1.0, 0.257], ["H", 0.1667, 0.1667, 0.257], ["H", 0.3333, 0.5, 0.257], ["H", 0.5, 0.8333, 0.257], ["H", 0.6667, 0.6667, 0.257], ["H", 0.6667, 0.1667, 0.257], ["H", 0.8333, 0.5, 0.257], ["H", 0.0, 0.8333, 0.257], ["H", 1.0, 0.3333, 0.257], ["O", 0.6417, 0.89, 0.8585], ["Mg", 0.5771, 0.5755, 0.7175], ["O", 0.4939, 0.0536, 0.8439], ["Mg", 0.3953, 0.2414, 0.7384], ["O", 0.9605, 0.9106, 0.799], ["Mg", 0.1452, 0.3327, 0.8867], ["O", 0.4919, 0.2631, 0.6818], ["Si", 0.7613, 0.9269, 0.7127], ["O", 0.1467, 0.6386, 0.8355], ["O", 0.3516, 0.9336, 0.9178], ["O", 0.0109, 0.106, 0.7581], ["Mg", 0.3279, 0.9344, 0.8718], ["Si", 0.507, 0.012, 0.9321], ["O", 0.5085, 0.9475, 0.6393], ["Si", 0.6362, 0.2869, 0.6711], ["Si", 0.3037, 0.3391, 0.9502], ["Mg", 0.5016, 0.5022, 0.9152], ["O", 0.3837, 0.2328, 0.8382], ["O", 0.9774, 0.4915, 0.9652], ["Si", 0.5039, 0.1948, 0.8284], ["O", 0.3222, 0.8931, 0.7802], ["O", 0.3265, 0.7404, 0.8794], ["Si", 0.196, 0.8375, 0.6975], ["O", 0.2405, 0.8757, 0.6343], ["Si", 0.7387, 0.4101, 0.728], ["Si", 0.321, 0.4767, 0.7674], ["O", 0.7623, 0.407, 0.6913], ["Si", 0.2312, 0.4361, 0.7088], ["Mg", 0.6251, 0.1877, 0.8754], ["O", 0.1467, 0.8899, 0.8581], ["O", 0.3982, 0.1415, 0.8905], ["O", 0.4491, 0.7531, 0.8159], ["Mg", 0.3913, 0.3421, 0.665], ["O", 0.0564, 0.2978, 0.8466], ["O", 0.0913, 0.2844, 0.7129], ["Si", 0.8193, 0.7637, 0.8031], ["O", 0.0813, 0.6831, 0.9161], ["O", 0.3157, 0.1552, 0.6368], ["O", 0.8577, 0.4272, 0.9177], ["O", 0.3073, 0.6569, 0.9586], ["Mg", 0.4924, 0.691, 0.8631], ["O", 0.0752, 0.7087, 0.776], ["Si", 0.0758, 0.0546, 0.7839], ["O", 0.0844, 0.4984, 0.8856], ["O", 0.0574, 0.7122, 0.6855], ["O", 0.6942, 0.8002, 0.8009], ["O", 0.6527, 0.769, 0.636], ["Si", 0.5314, 0.6737, 0.8045], ["Mg", 0.2396, 0.3756, 0.8256], ["Mg", 0.8653, 0.6116, 0.6796], ["O", 0.9309, 0.0101, 0.706], ["O", 0.8629, 0.1835, 0.9613], ["Si", 0.1779, 0.8759, 0.7608], ["O", 0.5973, 0.4158, 0.733], ["Mg", 0.2517, 0.6877, 0.7987], ["O", 0.2044, 0.3893, 0.6372], ["Si", 0.6473, 0.826, 0.9263], ["O", 0.0647, 0.9152, 0.9153], ["Mg", 0.0741, 0.9948, 0.8756], ["O", 0.4861, 0.1746, 0.7947], ["O", 0.8271, 0.6889, 0.8317], ["O", 0.6462, 0.3192, 0.8426], ["Si", 0.1712, 0.5057, 0.6507], ["O", 0.8351, 0.1069, 0.8121], ["O", 0.1484, 0.8569, 0.9608], ["O", 0.7856, 0.1066, 0.6363], ["O", 0.2996, 0.3782, 0.918], ["Si", 0.199, 0.0019, 0.6491], ["O", 0.2403, 0.8593, 0.7301], ["O", 0.1032, 0.1618, 0.811], ["O", 0.8907, 0.5759, 0.8724], ["O", 0.7564, 0.2886, 0.7416], ["Mg", 0.8243, 0.2204, 0.918], ["O", 0.1538, 0.3146, 0.9647], ["O", 0.4535, 0.4683, 0.9609], ["O", 0.4894, 0.0501, 0.9642], ["Mg", 0.0121, 0.7131, 0.843], ["O", 0.3743, 0.4436, 0.6977], ["Si", 0.3485, 0.8288, 0.6503], ["O", 0.6953, 0.3972, 0.9623], ["Si", 0.067, 0.1304, 0.7234], ["O", 0.9217, 0.0274, 0.858], ["Mg", 0.6114, 0.9592, 0.8212], ["O", 0.6817, 0.9315, 0.6818], ["Si", 0.9334, 0.6848, 0.7572], ["Si", 0.6634, 0.6369, 0.6483], ["Mg", 0.6663, 0.5099, 0.8486], ["Mg", 0.2679, 0.0495, 0.9276], ["O", 0.6422, 0.1408, 0.6793], ["Mg", 0.6268, 0.1129, 0.723], ["Si", 0.0012, 0.1788, 0.9498], ["O", 0.218, 0.9807, 0.6816], ["O", 0.5194, 0.4952, 0.6362], ["Si", 0.4697, 0.0454, 0.7747], ["O", 0.8826, 0.6579, 0.9472], ["O", 0.3089, 0.6724, 0.6373], ["O", 0.0186, 0.8407, 0.7448], ["O", 0.2102, 0.2018, 0.8765], ["O", 0.5059, 0.4123, 0.8802], ["O", 0.6878, 0.8052, 0.9582], ["O", 0.3338, 0.8292, 0.6835], ["Si", 0.9738, 0.5472, 0.8958], ["O", 0.0515, 0.9645, 0.6358], ["O", 0.5314, 0.5752, 0.8304], ["Si", 0.212, 0.6002, 0.8622], ["O", 0.3204, 0.3339, 0.7648], ["O", 0.2121, 0.1388, 0.7199], ["O", 0.2701, 0.5239, 0.7383], ["O", 0.6238, 0.1483, 0.9166], ["O", 0.5372, 0.8824, 0.9295], ["O", 0.804, 0.6565, 0.7774], ["O", 0.2015, 0.0275, 0.7748], ["Si", 0.9705, 0.1506, 0.8314], ["Si", 0.8492, 0.4909, 0.9497], ["O", 0.4843, 0.6047, 0.7729], ["O", 0.6735, 0.316, 0.6378], ["Si", 0.7771, 0.0023, 0.8755], ["O", 0.4674, 0.0999, 0.7429], ["O", 0.6923, 0.7726, 0.7236], ["O", 0.7853, 0.1519, 0.8772], ["O", 0.7362, 0.03, 0.7332], ["O", 0.308, 0.1948, 0.9581], ["O", 0.0359, 0.5009, 0.6371], ["O", 0.8751, 0.5666, 0.7328], ["O", 0.5724, 0.6906, 0.9055], ["O", 0.0016, 0.0428, 0.9613], ["O", 0.8075, 0.6427, 0.6358], ["Si", 0.0387, 0.7851, 0.9348], ["Mg", 0.2987, 0.7332, 0.9232], ["Si", 0.3751, 0.2543, 0.8729], ["O", 0.2937, 0.5126, 0.8595], ["Si", 0.6676, 0.032, 0.6598], ["O", 0.0066, 0.2212, 0.9172], ["O", 0.2364, 0.4931, 0.7941], ["O", 0.7811, 0.9465, 0.908], ["Mg", 0.7969, 0.1115, 0.7704], ["O", 0.1863, 0.5143, 0.6843], ["O", 0.6816, 0.6117, 0.6809], ["O", 0.5984, 0.0233, 0.7827]]}, "structure_after_r2scan": {"lattice_angstrom": [[9.567, 5.524, 0.0], [-9.567, 5.524, 0.0], [0.0, 0.0, 46.891]], "sites_fractional": [["Ga", 0.0003, 0.4942, 0.5991], ["Ga", 0.1717, 0.831, 0.5953], ["Ga", 0.0059, 0.9935, 0.5996], ["Ga", 0.169, 0.3345, 0.5995], ["Ga", 0.3362, 0.6639, 0.5961], ["Ga", 0.3351, 0.1667, 0.5979], ["Ga", 0.503, 0.497, 0.5977], ["Ga", 0.6704, 0.8227, 0.5993], ["Ga", 0.5058, 0.9972, 0.5969], ["Ga", 0.6693, 0.3308, 0.6002], ["Ga", 0.8349, 0.6608, 0.5981], ["Ga", 0.8302, 0.1563, 0.5996], ["N", 0.1685, 0.6628, 0.584], ["N", 0.3399, 0.001, 0.5841], ["N", 0.1673, 0.1673, 0.5853], ["N", 0.3364, 0.4987, 0.5844], ["N", 0.5046, 0.8301, 0.5849], ["N", 0.5026, 0.3296, 0.5851], ["N", 0.669, 0.6598, 0.583], ["N", 0.8374, 0.9921, 0.586], ["N", 0.6682, 0.1637, 0.5849], ["N", 0.836, 0.4944, 0.5851], ["N", 0.003, 0.8269, 0.5841], ["N", 0.9976, 0.325, 0.5858], ["Ga", 0.1661, 0.6656, 0.5425], ["Ga", 0.3349, 0.0011, 0.5425], ["Ga", 0.1661, 0.167, 0.5435], ["Ga", 0.3339, 0.4993, 0.5428], ["Ga", 0.5013, 0.833, 0.5428], ["Ga", 0.501, 0.3331, 0.5434], ["Ga", 0.667, 0.6659, 0.5426], ["Ga", 0.8341, 0.9988, 0.5439], ["Ga", 0.6673, 0.1672, 0.5432], ["Ga", 0.8336, 0.4993, 0.5435], ["Ga", 0.9993, 0.8323, 0.5428], ["Ga", 0.9994, 0.3318, 0.5438], ["N", 0.0, 0.5, 0.5293], ["N", 0.1667, 0.8333, 0.5293], ["N", 0.0, 0.0, 0.5293], ["N", 0.1667, 0.3333, 0.5293], ["N", 0.3333, 0.6667, 0.5293], ["N", 0.3333, 0.1667, 0.5293], ["N", 0.5, 0.5, 0.5293], ["N", 0.6667, 0.8333, 0.5293], ["N", 0.5, 0.0, 0.5293], ["N", 0.6667, 0.3333, 0.5293], ["N", 0.8333, 0.6667, 0.5293], ["N", 0.8333, 0.1667, 0.5293], ["Ga", 0.0, 0.5, 0.4876], ["Ga", 0.1667, 0.8333, 0.4876], ["Ga", 0.0, 0.0, 0.4876], ["Ga", 0.1667, 0.3333, 0.4876], ["Ga", 0.3333, 0.6667, 0.4876], ["Ga", 0.3333, 0.1667, 0.4876], ["Ga", 0.5, 0.5, 0.4876], ["Ga", 0.6667, 0.8333, 0.4876], ["Ga", 0.5, 0.0, 0.4876], ["Ga", 0.6667, 0.3333, 0.4876], ["Ga", 0.8333, 0.6667, 0.4876], ["Ga", 0.8333, 0.1667, 0.4876], ["N", 0.1667, 0.6667, 0.4739], ["N", 0.3333, 1.0, 0.4739], ["N", 0.1667, 0.1667, 0.4739], ["N", 0.3333, 0.5, 0.4739], ["N", 0.5, 0.8333, 0.4739], ["N", 0.5, 0.3333, 0.4739], ["N", 0.6667, 0.6667, 0.4739], ["N", 0.8333, 1.0, 0.4739], ["N", 0.6667, 0.1667, 0.4739], ["N", 0.8333, 0.5, 0.4739], ["N", 0.0, 0.8333, 0.4739], ["N", 1.0, 0.3333, 0.4739], ["Ga", 0.1667, 0.6667, 0.4322], ["Ga", 0.3333, 1.0, 0.4322], ["Ga", 0.1667, 0.1667, 0.4322], ["Ga", 0.3333, 0.5, 0.4322], ["Ga", 0.5, 0.8333, 0.4322], ["Ga", 0.5, 0.3333, 0.4322], ["Ga", 0.6667, 0.6667, 0.4322], ["Ga", 0.8333, 1.0, 0.4322], ["Ga", 0.6667, 0.1667, 0.4322], ["Ga", 0.8333, 0.5, 0.4322], ["Ga", 0.0, 0.8333, 0.4322], ["Ga", 1.0, 0.3333, 0.4322], ["N", 0.0, 0.5, 0.4185], ["N", 0.1667, 0.8333, 0.4185], ["N", 0.0, 0.0, 0.4185], ["N", 0.1667, 0.3333, 0.4185], ["N", 0.3333, 0.6667, 0.4185], ["N", 0.3333, 0.1667, 0.4185], ["N", 0.5, 0.5, 0.4185], ["N", 0.6667, 0.8333, 0.4185], ["N", 0.5, 0.0, 0.4185], ["N", 0.6667, 0.3333, 0.4185], ["N", 0.8333, 0.6667, 0.4185], ["N", 0.8333, 0.1667, 0.4185], ["Ga", 0.0, 0.5, 0.3768], ["Ga", 0.1667, 0.8333, 0.3768], ["Ga", 0.0, 0.0, 0.3768], ["Ga", 0.1667, 0.3333, 0.3768], ["Ga", 0.3333, 0.6667, 0.3768], ["Ga", 0.3333, 0.1667, 0.3768], ["Ga", 0.5, 0.5, 0.3768], ["Ga", 0.6667, 0.8333, 0.3768], ["Ga", 0.5, 0.0, 0.3768], ["Ga", 0.6667, 0.3333, 0.3768], ["Ga", 0.8333, 0.6667, 0.3768], ["Ga", 0.8333, 0.1667, 0.3768], ["N", 0.1667, 0.6667, 0.3632], ["N", 0.3333, 1.0, 0.3632], ["N", 0.1667, 0.1667, 0.3632], ["N", 0.3333, 0.5, 0.3632], ["N", 0.5, 0.8333, 0.3632], ["N", 0.5, 0.3333, 0.3632], ["N", 0.6667, 0.6667, 0.3632], ["N", 0.8333, 1.0, 0.3632], ["N", 0.6667, 0.1667, 0.3632], ["N", 0.8333, 0.5, 0.3632], ["N", 0.0, 0.8333, 0.3632], ["N", 1.0, 0.3333, 0.3632], ["H", 0.3333, 1.0, 0.3414], ["H", 0.1667, 0.1667, 0.3414], ["H", 0.3333, 0.5, 0.3414], ["H", 0.5, 0.8333, 0.3414], ["H", 0.6667, 0.6667, 0.3414], ["H", 0.6667, 0.1667, 0.3414], ["H", 0.8333, 0.5, 0.3414], ["H", 0.0, 0.8333, 0.3414], ["H", 1.0, 0.3333, 0.3414], ["Ga", 0.0015, 0.504, 0.0032], ["Ga", 0.1641, 0.8367, 0.9996], ["Ga", 0.9977, 0.0078, 0.9997], ["Ga", 0.1646, 0.3376, 0.0054], ["Ga", 0.3294, 0.6713, 0.9956], ["Ga", 0.33, 0.1692, 0.9994], ["Ga", 0.4953, 0.5007, 0.9995], ["Ga", 0.665, 0.8348, 0.9961], ["Ga", 0.4988, 0.0058, 1.0], ["Ga", 0.6654, 0.3386, 0.0004], ["Ga", 0.8334, 0.6696, 0.0013], ["Ga", 0.8303, 0.1702, 0.0009], ["N", 0.167, 0.6735, 0.0139], ["N", 0.3295, 0.0033, 0.0133], ["N", 0.1658, 0.1685, 0.0151], ["N", 0.3331, 0.5072, 0.0139], ["N", 0.5008, 0.8374, 0.0115], ["N", 0.4968, 0.3345, 0.0133], ["N", 0.6644, 0.6674, 0.0117], ["N", 0.8273, 0.0001, 0.0132], ["N", 0.6673, 0.1735, 0.0139], ["N", 0.8326, 0.5059, 0.0153], ["N", 0.996, 0.8387, 0.0129], ["N", 0.997, 0.3348, 0.0156], ["Ga", 0.1683, 0.6684, 0.0551], ["Ga", 0.3328, 0.0006, 0.055], ["Ga", 0.1668, 0.1658, 0.056], ["Ga", 0.3344, 0.5028, 0.0553], ["Ga", 0.5002, 0.8335, 0.0538], ["Ga", 0.4993, 0.3332, 0.055], ["Ga", 0.6662, 0.6672, 0.0546], ["Ga", 0.8318, 0.9992, 0.0547], ["Ga", 0.6669, 0.1676, 0.0553], ["Ga", 0.833, 0.5008, 0.0561], ["Ga", 0.9998, 0.8342, 0.0551], ["Ga", 0.9988, 0.333, 0.0566], ["N", 0.0, 0.5, 0.069], ["N", 0.1667, 0.8333, 0.069], ["N", 0.0, 0.0, 0.069], ["N", 0.1667, 0.3333, 0.069], ["N", 0.3333, 0.6667, 0.069], ["N", 0.3333, 0.1667, 0.069], ["N", 0.5, 0.5, 0.069], ["N", 0.6667, 0.8333, 0.069], ["N", 0.5, 0.0, 0.069], ["N", 0.6667, 0.3333, 0.069], ["N", 0.8333, 0.6667, 0.069], ["N", 0.8333, 0.1667, 0.069], ["Ga", 0.0, 0.5, 0.1108], ["Ga", 0.1667, 0.8333, 0.1108], ["Ga", 0.0, 0.0, 0.1108], ["Ga", 0.1667, 0.3333, 0.1108], ["Ga", 0.3333, 0.6667, 0.1108], ["Ga", 0.3333, 0.1667, 0.1108], ["Ga", 0.5, 0.5, 0.1108], ["Ga", 0.6667, 0.8333, 0.1108], ["Ga", 0.5, 0.0, 0.1108], ["Ga", 0.6667, 0.3333, 0.1108], ["Ga", 0.8333, 0.6667, 0.1108], ["Ga", 0.8333, 0.1667, 0.1108], ["N", 0.1667, 0.6667, 0.1244], ["N", 0.3333, 1.0, 0.1244], ["N", 0.1667, 0.1667, 0.1244], ["N", 0.3333, 0.5, 0.1244], ["N", 0.5, 0.8333, 0.1244], ["N", 0.5, 0.3333, 0.1244], ["N", 0.6667, 0.6667, 0.1244], ["N", 0.8333, 1.0, 0.1244], ["N", 0.6667, 0.1667, 0.1244], ["N", 0.8333, 0.5, 0.1244], ["N", 0.0, 0.8333, 0.1244], ["N", 1.0, 0.3333, 0.1244], ["Ga", 0.1667, 0.6667, 0.1662], ["Ga", 0.3333, 1.0, 0.1662], ["Ga", 0.1667, 0.1667, 0.1662], ["Ga", 0.3333, 0.5, 0.1662], ["Ga", 0.5, 0.8333, 0.1662], ["Ga", 0.5, 0.3333, 0.1662], ["Ga", 0.6667, 0.6667, 0.1662], ["Ga", 0.8333, 1.0, 0.1662], ["Ga", 0.6667, 0.1667, 0.1662], ["Ga", 0.8333, 0.5, 0.1662], ["Ga", 0.0, 0.8333, 0.1662], ["Ga", 1.0, 0.3333, 0.1662], ["N", 0.0, 0.5, 0.1798], ["N", 0.1667, 0.8333, 0.1798], ["N", 0.0, 0.0, 0.1798], ["N", 0.1667, 0.3333, 0.1798], ["N", 0.3333, 0.6667, 0.1798], ["N", 0.3333, 0.1667, 0.1798], ["N", 0.5, 0.5, 0.1798], ["N", 0.6667, 0.8333, 0.1798], ["N", 0.5, 0.0, 0.1798], ["N", 0.6667, 0.3333, 0.1798], ["N", 0.8333, 0.6667, 0.1798], ["N", 0.8333, 0.1667, 0.1798], ["Ga", 0.0, 0.5, 0.2215], ["Ga", 0.1667, 0.8333, 0.2215], ["Ga", 0.0, 0.0, 0.2215], ["Ga", 0.1667, 0.3333, 0.2215], ["Ga", 0.3333, 0.6667, 0.2215], ["Ga", 0.3333, 0.1667, 0.2215], ["Ga", 0.5, 0.5, 0.2215], ["Ga", 0.6667, 0.8333, 0.2215], ["Ga", 0.5, 0.0, 0.2215], ["Ga", 0.6667, 0.3333, 0.2215], ["Ga", 0.8333, 0.6667, 0.2215], ["Ga", 0.8333, 0.1667, 0.2215], ["N", 0.1667, 0.6667, 0.2352], ["N", 0.3333, 1.0, 0.2352], ["N", 0.1667, 0.1667, 0.2352], ["N", 0.3333, 0.5, 0.2352], ["N", 0.5, 0.8333, 0.2352], ["N", 0.5, 0.3333, 0.2352], ["N", 0.6667, 0.6667, 0.2352], ["N", 0.8333, 1.0, 0.2352], ["N", 0.6667, 0.1667, 0.2352], ["N", 0.8333, 0.5, 0.2352], ["N", 0.0, 0.8333, 0.2352], ["N", 1.0, 0.3333, 0.2352], ["H", 0.3333, 1.0, 0.257], ["H", 0.1667, 0.1667, 0.257], ["H", 0.3333, 0.5, 0.257], ["H", 0.5, 0.8333, 0.257], ["H", 0.6667, 0.6667, 0.257], ["H", 0.6667, 0.1667, 0.257], ["H", 0.8333, 0.5, 0.257], ["H", 0.0, 0.8333, 0.257], ["H", 1.0, 0.3333, 0.257], ["O", 0.6453, 0.8988, 0.8577], ["Mg", 0.573, 0.5794, 0.7191], ["O", 0.4883, 0.0694, 0.8483], ["Mg", 0.384, 0.2395, 0.7412], ["O", 0.9489, 0.9181, 0.7978], ["Mg", 0.1259, 0.3473, 0.8853], ["O", 0.4897, 0.262, 0.6807], ["Si", 0.7579, 0.9305, 0.7135], ["O", 0.1403, 0.6514, 0.836], ["O", 0.3511, 0.9506, 0.9189], ["O", 0.01, 0.1155, 0.7573], ["Mg", 0.3185, 0.9491, 0.8726], ["Si", 0.5098, 0.0321, 0.9311], ["O", 0.5053, 0.9478, 0.6398], ["Si", 0.6358, 0.2875, 0.6712], ["Si", 0.3018, 0.3394, 0.9502], ["Mg", 0.4928, 0.509, 0.9147], ["O", 0.3878, 0.2435, 0.8391], ["O", 0.9749, 0.4908, 0.9653], ["Si", 0.5031, 0.2025, 0.8295], ["O", 0.3108, 0.8927, 0.7813], ["O", 0.3185, 0.7565, 0.8803], ["Si", 0.1903, 0.8359, 0.6982], ["O", 0.2369, 0.8754, 0.6349], ["Si", 0.7297, 0.4071, 0.7293], ["Si", 0.3092, 0.4743, 0.7686], ["O", 0.757, 0.4043, 0.6928], ["Si", 0.2267, 0.4399, 0.7095], ["Mg", 0.6497, 0.204, 0.8718], ["O", 0.1386, 0.8998, 0.8577], ["O", 0.3243, 0.1345, 0.8923], ["O", 0.4425, 0.7529, 0.8167], ["Mg", 0.3871, 0.344, 0.6671], ["O", 0.0345, 0.3112, 0.8446], ["O", 0.0859, 0.288, 0.7117], ["Si", 0.8115, 0.7697, 0.8025], ["O", 0.0701, 0.6907, 0.9177], ["O", 0.3099, 0.1532, 0.6372], ["O", 0.8523, 0.4382, 0.9181], ["O", 0.3119, 0.6737, 0.9585], ["Mg", 0.4863, 0.7038, 0.8627], ["O", 0.0629, 0.7121, 0.7771], ["Si", 0.0692, 0.0628, 0.7836], ["O", 0.0783, 0.5125, 0.8861], ["O", 0.0543, 0.7092, 0.6857], ["O", 0.6814, 0.7999, 0.8012], ["O", 0.6497, 0.7685, 0.6364], ["Si", 0.519, 0.6681, 0.8051], ["Mg", 0.2298, 0.3779, 0.829], ["Mg", 0.8603, 0.6115, 0.6823], ["O", 0.9267, 0.0136, 0.706], ["O", 0.8595, 0.187, 0.9615], ["Si", 0.1679, 0.8766, 0.7613], ["O", 0.5886, 0.413, 0.7339], ["Mg", 0.2452, 0.6916, 0.7996], ["O", 0.2017, 0.391, 0.6377], ["Si", 0.6441, 0.8351, 0.9256], ["O", 0.0506, 0.9193, 0.9167], ["Mg", 0.094, 0.0264, 0.8749], ["O", 0.4775, 0.171, 0.7962], ["O", 0.8197, 0.6959, 0.8311], ["O", 0.6522, 0.3307, 0.8408], ["Si", 0.1687, 0.5077, 0.6513], ["O", 0.8286, 0.1111, 0.8102], ["O", 0.1474, 0.8676, 0.9614], ["O", 0.7813, 0.104, 0.6365], ["O", 0.2933, 0.3694, 0.9176], ["Si", 0.1934, 0.0003, 0.6497], ["O", 0.2323, 0.8559, 0.731], ["O", 0.0961, 0.1694, 0.8108], ["O", 0.8835, 0.5881, 0.8729], ["O", 0.7459, 0.2843, 0.7433], ["Mg", 0.8178, 0.227, 0.9191], ["O", 0.1527, 0.3195, 0.9647], ["O", 0.4491, 0.472, 0.9608], ["O", 0.5064, 0.069, 0.9642], ["Mg", 0.0052, 0.7254, 0.8428], ["O", 0.3721, 0.4511, 0.6989], ["Si", 0.3452, 0.8299, 0.6511], ["O", 0.6937, 0.4007, 0.9632], ["Si", 0.0639, 0.1356, 0.7229], ["O", 0.9251, 0.0406, 0.8571], ["Mg", 0.6272, 0.9484, 0.817], ["O", 0.6761, 0.9292, 0.6823], ["Si", 0.924, 0.6872, 0.7575], ["Si", 0.6607, 0.6369, 0.6492], ["Mg", 0.6627, 0.516, 0.8484], ["Mg", 0.2512, 0.0495, 0.93], ["O", 0.6395, 0.1407, 0.6797], ["Mg", 0.6104, 0.1065, 0.7233], ["Si", 0.9991, 0.185, 0.9498], ["O", 0.2098, 0.9779, 0.6821], ["O", 0.5162, 0.4951, 0.637], ["Si", 0.4586, 0.043, 0.7758], ["O", 0.8809, 0.6648, 0.9525], ["O", 0.3065, 0.674, 0.6379], ["O", 0.0106, 0.8406, 0.744], ["O", 0.2093, 0.2508, 0.8673], ["O", 0.5068, 0.4141, 0.8815], ["O", 0.682, 0.8112, 0.9577], ["O", 0.3315, 0.8325, 0.6843], ["Si", 0.9668, 0.5596, 0.8962], ["O", 0.046, 0.963, 0.6361], ["O", 0.5225, 0.5746, 0.8314], ["Si", 0.2067, 0.6169, 0.8628], ["O", 0.3077, 0.3315, 0.766], ["O", 0.2102, 0.1463, 0.7189], ["O", 0.2572, 0.5216, 0.7397], ["O", 0.6169, 0.1689, 0.9139], ["O", 0.5463, 0.9064, 0.928], ["O", 0.7931, 0.6613, 0.7769], ["O", 0.1915, 0.029, 0.7748], ["Si", 0.9637, 0.1615, 0.8302], ["Si", 0.8472, 0.4947, 0.9507], ["O", 0.4742, 0.6008, 0.7735], ["O", 0.6811, 0.3202, 0.6383], ["Si", 0.7808, 0.0068, 0.8753], ["O", 0.4559, 0.099, 0.7441], ["O", 0.6903, 0.7768, 0.725], ["O", 0.7916, 0.157, 0.8791], ["O", 0.7309, 0.0353, 0.733], ["O", 0.3067, 0.198, 0.9597], ["O", 0.0335, 0.5017, 0.6373], ["O", 0.8662, 0.5642, 0.7339], ["O", 0.558, 0.6976, 0.9057], ["O", 0.0007, 0.05, 0.9616], ["O", 0.8039, 0.6424, 0.6364], ["Si", 0.0309, 0.7937, 0.9363], ["Mg", 0.3013, 0.7509, 0.9234], ["Si", 0.3628, 0.2698, 0.8726], ["O", 0.2867, 0.5286, 0.8605], ["Si", 0.6648, 0.0314, 0.6604], ["O", 0.0032, 0.2292, 0.9174], ["O", 0.2303, 0.4951, 0.7958], ["O", 0.7829, 0.9451, 0.9072], ["Mg", 0.7882, 0.1393, 0.7687], ["O", 0.185, 0.5205, 0.6848], ["O", 0.6776, 0.6124, 0.6819], ["O", 0.5895, 0.0223, 0.7823]]}, "definitions": "The barrier for holes is the channel's valence edge less the insulator's, and that for electrons is the insulator's conduction edge less the channel's. By our own rule, the glass's valence edge passes over one filled level for every 20 anions, which in oxides usually puts it 0.2 to 0.7 eV under the highest, and with nitrogen can put it further. Its conduction edge passes over up to as many empty levels that are spread over fewer than ten atoms.", "run_times": ["r²SCAN and HSE06 on the channel's crystal (4 atoms): 11 s on 16 vCPUs (Intel Xeon).", "melt, quench and vibrations of the glass with PET-MAD, 6 runs (117 atoms): 1,470 to 2,475 s each on 4 vCPUs (AMD EPYC, Intel Xeon).", "r²SCAN relaxation of the glass in the DFT code, 6 runs (117 atoms): 83 to 596 s each on 16 vCPUs (AMD EPYC, Intel Xeon).", "levels of the glass in the DFT code, once with HSE06 and twice with dielectric-dependent PBE0, 6 runs (117 atoms): 192 to 571 s each on 16 vCPUs (AMD EPYC, Intel Xeon).", "melt and quench of the insulator on the channel with PET-MAD, 10 runs (307 atoms): 1,361 to 2,527 s each on 16 vCPUs (AMD EPYC, Intel Xeon).", "r²SCAN relaxation of the stack in the DFT code, 10 runs (397 atoms): 345 to 885 s each on 16 vCPUs (AMD EPYC, Intel Xeon)."]}